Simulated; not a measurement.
{"formula": "Mg16ZnAl12", "space_group": "I-43m", "property": "Bader charges", "method": {"name": "r²SCAN, with Bader's analysis of the density", "program": "our DFT code", "known_error": "In our tests on over 100 crystals, our DFT code's and VASP's mean charges of an element differed by 0.01 e in the median, and by about 0.3 e at most, in perchlorates, where our DFT code's match a calculation with all the electrons."}, "notes": ["A Bader charge is not an oxidation state: in a salt it's usually smaller, and in an alloy it also counts how the atoms share the space.", "Our own script averages the atoms' charges, and gives any maximum of the density on a bond between two like atoms of a non-metal or metalloid to those atoms.", "Electrons between the atoms, as in an electride, count as an atom's unless the density has a maximum there."], "values": {"mean_charges_e": {"Mg": 1.37, "Zn": -0.31, "Al": -1.8}, "mean_basin_volumes_Å3": {"Mg": 8.3, "Zn": 20.4, "Al": 34.7}}, "structure": {"cell": {"a": 10.442}, "sites": [["Mg", "8c", 0.1658, 0.1658, 0.1658], ["Mg", "24g", 0.1431, 0.1431, 0.4566], ["Zn", "2a", 0, 0, 0], ["Al", "24g", 0.0913, 0.0913, 0.723]], "relaxed_in": "r²SCAN", "starting_structure": "a calculated one from the Materials Project"}, "ground_state": {"method": "r²SCAN", "program": "our DFT code", "energy_above_hull_meV_per_atom": 31, "magnetic_order": "none"}, "notes_on_the_results": {"notes": ["The remaining notes are on the crystal's structure and ground state.", "Another structure of this formula, one from the Materials Project in space group Cm, lies 23 meV per atom below the crystal."]}, "run_times": {"this_property": ["Our DFT code, r²SCAN single point with Bader charges (29 atoms, 6×6×6 k-mesh): 32 s on 16 vCPUs (Intel Xeon)."]}}